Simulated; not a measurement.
{"formula": "YNi2Al3", "space_group": "P6/mmm", "property": "surface energy and work function", "of": {"face": "(0 0 0 1)", "terminations": ["Y2Al6, with YNi6Al3 at 2.02 Å beneath it as cut", "YNi6Al3, with Y2Al6 at 2.02 Å beneath it as cut"]}, "method": {"name": "r²SCAN on a slab", "program": "dft", "known_error": "In our r²SCAN tests, work functions were 0.2 eV too low on average and up to 0.7 (37 faces of 16 crystals), and five elements' mean surface energies within 21% of measurement; compounds' are untested."}, "notes": ["The slab has no spin, so any moment that Ni would take up at the face is left out.", "The surface stress is rough: in our test on one face of a metal, it went from 0.8 to 1.9 N/m with the mesh and the thickness.", "The slab's two sides differ, so its energy and stress are their means, and any pair of numbers is in the order of the terminations.", "The slab is bare and stoichiometric. A learned potential (PET-OMat) chose its cut and starting positions, from which r²SCAN relaxed it, with its middle held. A reconstruction may have been missed, and no other thickness was tried."], "structure": {"cell": {"a": 8.975, "c": 4.047}, "sites": [["Y", "1a", 0, 0, 0], ["Y", "2d", "1/3", "2/3", 0.5], ["Ni", "6l", 0.1809, 0.3618, 0], ["Al", "3f", 0.5, 0, 0], ["Al", "6k", 0.2971, 0, 0.5]], "relaxed_in": "r²SCAN", "starting_structure": "a calculated one from the Materials Project", "slab": {"atoms": 54, "thickness_A": 12.1, "surface_cell": {"a": 8.97, "b": 8.97, "gamma": 120.0}}}, "values": {"mean_surface_energy_J_per_m2": 1.8, "work_function_eV": [4.23, 4.34], "mean_tensile_surface_stress_averaged_over_directions_N_per_m": 2.0, "outer_atoms_move_out_from_slab_middle_A": [{"Y": -0.14, "Al": 0.02}, {"Y": 0.12, "Ni": -0.11, "Al": 0.05}]}, "ground_state": {"method": "r²SCAN", "program": "dft", "energy_above_hull_meV_per_atom": 0, "magnetic_order": "none"}, "notes_on_the_results": {"notes": ["The cut breaks 17.2 Ni–Al (2.47 Å), 17.2 Y–Al (3.29 to 3.35 Å), 8.6 Al–Al (2.72 Å) and 8.6 Y–Ni (3.12 Å) bonds per nm², for the two new faces together."]}, "run_times": {"this_property": ["The learned potential PET-OMat, first guess at the structure, which DFT may not use (18 atoms): 10 s on 4 vCPUs (AMD EPYC).", "The learned potential PET-OMat, screening and relaxations of candidate slabs, 4 runs (at most 112 atoms): from 28 s (1 face) to 2.6 min (9 faces) on 16 vCPUs, summing to 6.3 min.", "r²SCAN relaxation in a fixed cell, 5 runs (cell with vacuum): from 26 s (54 atoms, 25 k-points, 5 steps) to 2.5 min (108 atoms, 15 k-points, 5 steps) on 16 vCPUs (AMD EPYC), summing to 6.0 min.", "r²SCAN single point, 10 runs: from 12 s (18 atoms, 833 k-points) to 3.6 min (108 atoms, 28 k-points, cell with vacuum) on 16 vCPUs (AMD EPYC), summing to 12 min.", "Together these used 6.4 vCPU-hours.", "These runs were for 5 cuts of its faces together."]}}